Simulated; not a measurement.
{"formula": "La4Mg3", "space_group": "I4/mmm", "property": "electric field gradients and quadrupole couplings", "method": {"name": "r²SCAN", "program": "dft", "known_error": "In our tests on 74 crystals, 83 quadrupole couplings of various elements lay typically 10% from the measured ones, and within 25% four times in five, though small ones can be far off."}, "notes": ["The gradients are for atoms at rest. Vzz is the tensor's principal value of largest size. A coupling is the size of eQVzz/h, for the isotope's tabulated quadrupole moment Q (Stone, IAEA, INDC(NDS)-0833, 2021). A site's number counts its element's sites in the structure's order."], "caution": "Some of these results are doubtful; see the notes after them.", "structure": {"cell": {"a": 3.601, "c": 34.423}, "sites": [["La", "4e", 0, 0, 0.1528], ["La", "4e", 0, 0, 0.4301], ["Mg", "2a", 0, 0, 0], ["Mg", "4e", 0, 0, 0.2758]], "relaxed_in": "r²SCAN", "starting_structure": "a calculated one from the Alexandria database"}, "values": {"sites": {"La1": {"Vzz_1e21_V_per_m2": -11.0, "asymmetry": 0.0, "Vzz_axis": "along c", "isotope": "139La", "quadrupole_coupling_size_MHz": 54.6, "highest_NQR_line_MHz": 11.7}, "La2": {"Vzz_1e21_V_per_m2": -8.75, "asymmetry": 0.0, "Vzz_axis": "along c", "isotope": "139La", "quadrupole_coupling_size_MHz": 43.6, "highest_NQR_line_MHz": 9.34}, "Mg1": {"Vzz_1e21_V_per_m2": -0.53, "asymmetry": 0.0, "isotope": "25Mg", "quadrupole_coupling_size_MHz": 2.55, "highest_NQR_line_MHz": 0.765}, "Mg2": {"Vzz_1e21_V_per_m2": -0.21, "asymmetry": 0.0, "isotope": "25Mg", "quadrupole_coupling_size_MHz": 1.0, "highest_NQR_line_MHz": 0.301}}}, "ground_state": {"method": "r²SCAN", "program": "dft", "energy_above_hull_meV_per_atom": 71, "magnetic_order": "none"}, "notes_on_the_results": {"notes": ["At Mg1 and Mg2, a coarser mesh of k-points may change the gradient by up to a quarter, or by 0.04 × 10²¹ V/m² where it is small."]}, "run_times": {"this_property": ["r²SCAN single point with electric field gradients (7 atoms, 2,048 k-points): 18 s on 16 vCPUs (AMD EPYC).", "r²SCAN single point with electric field gradients (7 atoms, 900 k-points): 31 s on 4 vCPUs (Intel Xeon).", "Together these used 6.9 vCPU-minutes."]}}